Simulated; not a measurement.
{"formula": "RbBi(SCN)4", "space_group": "P2_12_12", "property": "second-order optical susceptibility", "method": {"name": "r²SCAN perturbation theory to third order, for the electrons at low frequency with the ions held", "program": "The DFT code, with our own scripts for the figures over directions", "known_error": "In our tests on 17 crystals with gaps over 1.5 eV in r²SCAN, a main entry was typically 15% from the one measured with infrared light and at worst 3 times it, in NaNO₂, and small entries were far rougher."}, "notes": ["The response has local fields but no excitons, and keeps r²SCAN's own gap, which is about 3.1 eV on its k-mesh, though a mesh can miss the band edges.", "d is half of χ⁽²⁾, in Voigt's notation with x, y and z along a, b and c. Symmetry, and Kleinman's at low frequency, gives the entries that aren't listed, and all change sign in the inverted crystal.", "A powder's d is Kurtz and Perry's root mean square over orientations, which ignores phase matching. The largest d is a size, without its sign.", "Miller's ratio is the powder's d over the cube of the mean linear susceptibility.", "The CN groups are held in one orientation here. In a real crystal such groups often turn or are disordered, which can average their share of the effect away.", "If spin–orbit coupling, which this response leaves out, makes the real gap narrower than r²SCAN's is without it, the electrons' response is probably larger.", "The tests that give the known error had no compound of Bi.", "The remaining notes are on the crystal's structure and ground state.", "Without spin–orbit coupling, the gap in r²SCAN of a compound of Pb, Bi or Po can be far wider than the real one, as it is in PbTe and Bi₂Te₃.", "With spin–orbit coupling a gap in r²SCAN is usually too narrow, so it needn't be nearer the real one than the gap without."], "caution": "The crystal's structure or ground state is in some doubt; see the notes after the results.", "values": {"powder_d_pm_per_V": 4.55, "largest_d_with_pump_and_harmonic_polarised_alike_pm_per_V": 6.22, "light_polarised_for_that_d": "at θ = 55° from z and φ = 45° from x", "d_pm_per_V": {"d14": 5.39}, "refractive_indices_for_light_polarised": {"along a": 1.785, "along b": 2.131, "along c": 2.044}, "miller_ratio_pm_per_V": 0.174}, "structure": {"cell": {"a": 7.886, "b": 11.153, "c": 6.583}, "sites": [["Rb", "2a", 0, 0, 0.1547], ["Bi", "2b", 0, 0.5, 0.5347], ["C", "4c", 0.0427, 0.3657, 0.9444], ["C", "4c", 0.196, 0.7562, 0.614], ["N", "4c", 0.1263, 0.4001, 0.8056], ["N", "4c", 0.2161, 0.6516, 0.598], ["S", "4c", 0.0744, 0.6796, 0.1275], ["S", "4c", 0.1645, 0.8987, 0.6387]], "relaxed_in": "r²SCAN", "starting_structure": "a measured one from the Crystallography Open Database"}, "ground_state": {"method": "r²SCAN", "program": "dft", "energy_above_hull_meV_per_atom": 250, "magnetic_order": "none"}, "notes_on_the_results": {"notes": ["The remaining notes are on the crystal's structure and ground state.", "The crystal's relaxation moved far from the starting structure."]}, "run_times": {"this_property": ["r²SCAN DFPT Raman tensors and χ⁽²⁾ with their ground state (28 atoms, 12 k-points, 48-point k-mesh for the density and further k-points of its own for the field's response): 7.4 min on 16 vCPUs (Intel Xeon)."]}}